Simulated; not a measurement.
{"formula": "CaScAu4Zn2", "space_group": "R-3m", "property": "electric field gradients and quadrupole couplings", "method": {"name": "r²SCAN", "program": "dft", "known_error": "These runs use's own PAW data, which differ from the ground state's."}, "notes": ["The gradients are for atoms at rest. Vzz is the tensor's principal value of largest size. A coupling is the size of eQVzz/h, for the isotope's tabulated quadrupole moment Q (Stone, IAEA, INDC(NDS)-0833, 2021). A site's number counts its element's sites in the structure's order.", "Spin–orbit coupling is left out, which can move the gradients at and beside Au. In our tests it moved some heavy elements' by next to nothing, and Bi's in Bi₂Se₃ by over half."], "caution": "Some of these results are doubtful; see the notes after them.", "values": {"sites": {"Ca": {"Vzz_1e21_V_per_m2": -0.75, "asymmetry": 0.0, "isotope": "43Ca", "quadrupole_coupling_size_MHz": 0.737, "highest_NQR_line_MHz": 0.158}, "Sc": {"Vzz_1e21_V_per_m2": -0.58, "asymmetry": 0.0, "isotope": "45Sc", "quadrupole_coupling_size_MHz": 3.08, "highest_NQR_line_MHz": 0.659}, "Au1": {"Vzz_1e21_V_per_m2": 8.78, "asymmetry": 0.0, "Vzz_axis": "along c (towards a neighbouring Zn)", "isotope": "197Au", "quadrupole_coupling_size_MHz": 116, "highest_NQR_line_MHz": 58.1}, "Au2": {"Vzz_1e21_V_per_m2": 22.0, "asymmetry": 0.0, "Vzz_axis": "along c (towards a neighbouring Sc)", "isotope": "197Au", "quadrupole_coupling_size_MHz": 291, "highest_NQR_line_MHz": 145}, "Zn": {"Vzz_1e21_V_per_m2": 4.66, "asymmetry": 0.0, "isotope": "67Zn", "quadrupole_coupling_size_MHz": 13.8, "highest_NQR_line_MHz": 4.13}}}, "structure": {"cell": {"a": 4.542, "c": 25.531}, "sites": [["Ca", "3a", 0, 0, 0], ["Sc", "3b", 0, 0, 0.5], ["Au", "6c", 0, 0, 0.122], ["Au", "6c", 0, 0, 0.3928], ["Zn", "6c", 0, 0, 0.2418]], "relaxed_in": "r²SCAN", "starting_structure": "a calculated one from the Alexandria database"}, "ground_state": {"method": "r²SCAN", "program": "dft", "energy_above_hull_meV_per_atom": 86, "magnetic_order": "none"}, "notes_on_the_results": {"notes": ["By Löwdin's projections in the DFT code, Au1's d orbitals hold 9.70 electrons, and dxy + dx²−y² − (dxz + dyz)/2 − dz² is −0.03, with z along the axis of Vzz; Au2's d orbitals hold 9.72 electrons, and dxy + dx²−y² − (dxz + dyz)/2 − dz² is +0.02, with z along the axis of Vzz. These counts move charge from anions to cations, so they compare only between sites with like neighbours, and to about 0.03 electron. A positive imbalance makes Vzz more positive, but uneven p orbitals, which aren't counted, often outweigh it.", "The gradient at Au1 and Au2 is less sure than the known error says. Those of linear gold(I) were 11 to 38% too small, and those of square-planar gold(III) up to 1.9 mm/s off, most of all where the measured one is near zero.", "At Ca, Sc and Zn, a coarser mesh of k-points may change the gradient by up to a quarter, or by 0.04 × 10²¹ V/m² where it is small."]}, "run_times": {"this_property": ["r²SCAN single point with electric field gradients (8 atoms, 2,916 k-points): 2.2 min on 4 vCPUs (Intel Xeon).", "r²SCAN single point with electric field gradients on a coarser k-mesh as a check (8 atoms, 1,372 k-points): 62 s on 4 vCPUs (Intel Xeon).", "r²SCAN single point (8 atoms, 722 k-points): 31 s on 4 vCPUs (AMD EPYC).", "Together these used 15 vCPU-minutes."]}}